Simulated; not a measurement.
{"formula": "HfNiRh2", "space_group": "P4/mmm", "property": "magnetic ground state among collinear orders", "method": {"name": "r²SCAN", "program": "dft", "known_error": "On metals of V to Ni other than oxides and halides in our tests, it told rightly whether a magnet has a net moment or is an antiferromagnet in 82 of 96, made strong magnets' net moments 14% too large on average, and gave moments to 13 of 22 that have no magnetic order. Its competing phases and elements may have used one too. Put on one zero, their energies agreed within 0.13 meV per atom in nine of ten, but about one magnetic run in fifty ended in another state."}, "notes": ["The moments are spins alone, and a site's is that within a sphere whose radius is about 0.4 of its atom's shortest bond.", "The values with spin–orbit coupling rest on a further run, with no atom moved and the spins started along c. All the others leave it out.", "Moments that are too large can reverse the polarisation's sign, as they do in iron.", "In our tests r²SCAN made most magnetic metals' net moments too large, a few by over half. A weak moment can be several times too large, and even a large one may not be real."], "caution": "Some of these results are doubtful; see the notes after them.", "structure": {"cell": {"a": 3.916, "c": 3.743}, "sites": [["Hf", "1a", 0, 0, 0], ["Ni", "1c", 0.5, 0.5, 0], ["Rh", "2e", 0, 0.5, 0.5]], "relaxed_in": "r²SCAN", "starting_structure": "a calculated one from the Alexandria database"}, "values": {"magnetic_order": "ferromagnetic", "kind_of_order_is_decided_in_this_method": true, "net_moment_μB_per_formula_unit": 0.97, "magnetisation_T": 0.2, "site_moments_μB": {"Hf": -0.07, "Ni": 0.63, "Rh": 0.28}, "spin_polarisation_at_fermi_level_percent": -1, "with_spin_orbit": {"sizes_of_spin_moments_μB": {"Ni": 0.62, "Rh": 0.27}, "net_spin_moment_μB_per_formula_unit": 0.94}, "without_it_on_the_same_k_points": {"sizes_of_spin_moments_μB": {"Ni": 0.63, "Rh": 0.27}, "net_spin_moment_μB_per_formula_unit": 0.96}, "list_of_orders": [{"order": "parallel spins", "energy_meV_per_magnetic_atom": 0}, {"order": "spins opposed in all of the Ni–Ni pairs at 3.74 Å (0.4 μB on Ni and no moment on Rh)", "energy_meV_per_magnetic_atom": 17.8}, {"order": "no moments", "energy_meV_per_magnetic_atom": 23}]}, "ground_state": {"method": "r²SCAN", "program": "dft", "energy_above_hull_meV_per_atom": 2}, "notes_on_the_results": {"notes": ["By their coarse meshes of k-points, the list's energies can be several meV off.", "The polarisation is averaged over about 0.1 eV, and is negative since it favours the minority spin.", "This is the lowest state found from ten collinear starts. The list's distances and energies, per Ni, are from rougher runs with fewer k-points, on the structure relaxed from parallel spins. With the full k-points, and relaxed only where that promised a gain, the best other state lies 14.4 meV per Ni higher."]}}